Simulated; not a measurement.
{"formula": "NpSe2Cl2", "space_group": "C2/m", "property": "altermagnetism and spin splitting", "method": {"name": "r²SCAN+rVV10", "program": "dft", "known_error": "Its classing of a given order agreed with a second analysis for all 137 antiferromagnets in our tests, so it is as sure as the calculated order and structure."}, "notes": ["The values leave out spin–orbit coupling.", "The remaining notes are on the crystal's structure and ground state.", "A partly filled 5f shell has several states in r²SCAN, and a calculation can end in one that is up to 0.1 eV per atom above the lowest, with another gap and another ranking of the magnetic orders.", "The moments on neptunium are the spins alone, without the orbital moment, which opposes the spin and is usually as large or larger. The real moments on neptunium, and their order, may be quite different, or they may vanish.", "r²SCAN puts the filled 5f levels of neptunium too high and the empty ones too low, so the real gap may be much wider than r²SCAN's, as it was by 1.5 to 2 eV in our tests of three dioxides.", "r²SCAN+rVV10 can choose the wrong magnetic order, or give one to a crystal that really has none."], "caution": "The crystal's structure or ground state is in some doubt; see the notes after the results.", "values": {"is_altermagnet": false, "largest_spin_moment_within_a_sphere_μB": 3.16}, "structure": {"cell": {"a": 6.742, "b": 13.335, "c": 6.787, "beta": 113.7}, "sites": [["Np", "4g", 0, 0.15, 0], ["Se", "4i", 0.1399, 0, 0.3452], ["Se", "4i", 0.3487, 0, 0.1451], ["Cl", "8j", 0.275, 0.2923, 0.2451]], "relaxed_in": "r²SCAN+rVV10", "starting_structure": "a calculated one from the Open Quantum Materials Database"}, "ground_state": {"method": "r²SCAN+rVV10", "program": "dft", "energy_above_hull_meV_per_atom": 73, "magnetic_order": "antiferromagnetic"}, "notes_on_the_results": {"notes": ["In the calculated order, spins are opposed in all of the Np–Np pairs at 4.00 Å and in half at 4.30 Å. The real crystal's pattern can be another.", "It isn't an altermagnet, since a translation takes one spin's atoms to the other's, which makes the two spins' bands the same at every k-point. None of the orders that were searched is one.", "The remaining notes are on the crystal's structure and ground state.", "In its magnetic order, a distortion shifts atoms by up to 0.04 Å, which is averaged out in the structure that is given."]}}